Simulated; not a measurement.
{"formula": "Li4VTe3O12", "space_group": "P2", "property": "orbital make-up of the electronic states", "method": {"name": "r²SCAN, with Löwdin's projections of the states", "program": "our DFT code", "known_error": "In our tests on 61 crystals, our DFT code and VASP agreed within 0.05 eV on a centre and 1 point on a share nine times in ten, but another choice of orbitals often changes a share by 10 to 60% of itself, and typically moves a centre by 0.1 eV, or by 0.3 for an early metal's d and 0.7 for a metal's p."}, "notes": ["Our DFT code projects the states on free atoms' orbitals, made orthogonal by Löwdin's method, and our own script averages over energy, so counts and shares are approximate.", "A shell's centre is the mean energy of the middle 80% of its filled states, over all its element's atoms, and its marks are the means around their 10% and 90% points. Its count includes its share of the bonds, so a formally empty shell has one too.", "What a shell has below the lowest energy that is counted, as in the 2s bands of N, O and F, is left out, so its count can be short.", "Energies are from the valence-band top, and states are counted down to −12 eV, or −17 for Te 5s. A shell may have gaps between its marks, so its centre is a mean and needn't be a level. Weight in a distant band can pull a mark far out, and the centre too.", "The shares of the highest filled and the lowest empty state are means over any states that are degenerate with them. Those within 0.3 eV can differ, since a flatter band nearby can outweigh that state.", "The rest of the states lies in shells that aren't named, such as most elements' outer s, or in no orbital, as between the atoms. Most metals' empty p shells aren't projected on, so their neighbours' counts and shares take in part of that weight.", "These states are calculated without spin–orbit coupling, which would split Te 5p.", "The remaining notes are on the crystal's structure and ground state.", "r²SCAN can choose the wrong magnetic order, or give one to a crystal that really has none."], "caution": "The crystal's structure or ground state is in some doubt; see the notes after the results.", "values": {"filled_shells": {"V 3d": {"electrons_per_atom": 2.9, "centre_eV": -3.56, "lower_mark_eV": -6.7, "upper_mark_eV": 0.0}, "Te 5s": {"electrons_per_atom": 1.0, "centre_eV": -10.25, "lower_mark_eV": -12.7, "upper_mark_eV": -1.8}, "Te 5p": {"electrons_per_atom": 1.4, "centre_eV": -6.54, "lower_mark_eV": -7.7, "upper_mark_eV": -4.0}, "O 2p": {"electrons_per_atom": 5.0, "centre_eV": -3.94, "lower_mark_eV": -7.1, "upper_mark_eV": -2.1}}, "shares_within_0.3_eV_of_the_valence_band_top_percent": {"V 3d": 66, "O 2p": 28, "Te 5s": 2, "Te 5p": 1, "the rest": 2}, "shares_within_0.3_eV_of_the_conduction_band_bottom_percent": {"V 3d": 74, "O 2p": 21, "Te 5s": 2, "Te 5p": 1, "the rest": 2}, "shares_of_the_highest_filled_state_percent": {"V 3d": 63, "O 2p": 31, "Te 5s": 3, "Te 5p": 1, "the rest": 2}, "shares_of_the_lowest_empty_state_percent": {"V 3d": 75, "O 2p": 18, "Te 5s": 3, "Te 5p": 1, "the rest": 2}}, "structure": {"cell": {"a": 4.961, "b": 8.752, "c": 5.117, "beta": 94.59}, "sites": [["Li", "1a", 0, 0, 0], ["Li", "1b", 0, 0.3951, 0.5], ["Li", "1c", 0.5, 0.8191, 0], ["Li", "1d", 0.5, 0.5265, 0.5], ["V", "1a", 0, 0.5885, 0], ["Te", "1b", 0, 0.7659, 0.5], ["Te", "1c", 0.5, 0.2943, 0], ["Te", "1d", 0.5, 0.0922, 0.5], ["O", "2e", 0.1947, 0.5963, 0.6845], ["O", "2e", 0.2152, 0.7396, 0.2001], ["O", "2e", 0.2102, 0.9121, 0.6977], ["O", "2e", 0.265, 0.4406, 0.1418], ["O", "2e", 0.282, 0.1357, 0.1454], ["O", "2e", 0.294, 0.2677, 0.6627]], "relaxed_in": "r²SCAN", "starting_structure": "a calculated one from the Alexandria database"}, "ground_state": {"method": "r²SCAN", "program": "our DFT code", "energy_above_hull_meV_per_atom": 71, "magnetic_order": "antiferromagnetic"}, "notes_on_the_results": {"notes": ["The remaining notes are on the crystal's structure and ground state.", "Another structure of this formula, one from the Materials Project in space group P1, lies 6 meV per atom below the crystal.", "Without a U, the gap in r²SCAN of a compound with moments on an open d shell can be several times too narrow."]}, "run_times": {"this_property": ["Our DFT code, r²SCAN single point with density of states (40 atoms, 5×5×5 k-mesh, 9×9×9 k-mesh for the density of states, spin-polarised): 18 min on 16 vCPUs (Intel Xeon)."]}}